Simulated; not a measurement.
{"formula": "Sc5MgZr2", "space_group": "P-1", "property": "Bader charges", "method": {"name": "r²SCAN, with Bader's analysis of the density", "program": "our DFT code", "known_error": "In our tests on over 100 crystals, our DFT code's and VASP's mean charges of an element differed by 0.01 e in the median, and by about 0.3 e at most, in perchlorates, where our DFT code's match a calculation with all the electrons."}, "notes": ["Sites are numbered by element in the order of the structure's list, and are given only where an element's atoms differ by 0.05 e or more.", "A Bader charge is not an oxidation state: in a salt it's usually smaller, and in an alloy it also counts how the atoms share the space.", "Our own script averages the atoms' charges, and gives any maximum of the density on a bond between two like atoms of a non-metal or metalloid to those atoms.", "Electrons between the atoms, as in an electride, count as an atom's unless the density has a maximum there."], "caution": "The crystal's structure or ground state is in some doubt; see the notes after the results.", "values": {"mean_charges_e": {"Sc": 0.84, "Mg": 0.33, "Zr": -2.27}, "charges_of_unlike_sites_e": {"Sc1": 0.74, "Sc2": 0.97, "Sc3": 0.84, "Sc4": 0.85, "Sc5": 0.8}, "mean_basin_volumes_Å3": {"Sc": 17.7, "Mg": 17.9, "Zr": 43.2}}, "structure": {"cell": {"a": 3.198, "b": 10.063, "c": 12.036, "alpha": 88.01, "beta": 87.7, "gamma": 84.91}, "sites": [["Sc", "2i", -0.0037, 0.0191, 0.3738], ["Sc", "2i", 0.2072, 0.7369, 0.2418], ["Sc", "2i", 0.2172, 0.5174, 0.6124], ["Sc", "2i", 0.2606, 0.5146, 0.8857], ["Sc", "2i", 0.2619, 0.9938, 0.8843], ["Mg", "2i", 0.3482, 0.2589, 0.2537], ["Zr", "2i", 0.2516, 0.2486, 0.9969], ["Zr", "2i", 0.394, 0.2299, 0.5211]], "relaxed_in": "r²SCAN", "starting_structure": "a calculated one from the Alexandria database"}, "ground_state": {"method": "r²SCAN", "program": "our DFT code", "energy_above_hull_meV_per_atom": 93, "magnetic_order": "antiferromagnetic"}, "notes_on_the_results": {"notes": ["The remaining notes are on the crystal's structure and ground state.", "DFT often gives a metal weak moments that the real one lacks, so this one's may not be real."]}, "run_times": {"this_property": ["Our DFT code, r²SCAN single point with Bader charges (16 atoms, 240 k-points, spin-polarised): 16 min on 16 vCPUs (Intel Xeon)."]}}